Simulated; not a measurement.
{"formula": "TlCu2O2", "space_group": "Imma", "property": "band gap", "method": {"name": "HSE06, without phonons or spin–orbit coupling, but for the values that name the coupling", "program": "dft", "known_error": "In our tests on nine magnetic oxides of copper, HSE06's gap was always wider than the measured one, by 1.4 eV on average."}, "notes": ["Whether the gap is direct is judged in the zone of the magnetic cell, which is twice as large as the crystal's primitive cell and folds its bands.", "That is with the moments along c, and is only an estimate, since a magnet's band edges may be other states in the two methods.", "The remaining notes are on the crystal's structure and ground state.", "r²SCAN can choose the wrong magnetic order, or give one to a crystal that really has none."], "caution": "The crystal's structure or ground state is in some doubt; see the notes after the results.", "values": {"band_gap_eV": 2.1, "gap_type": "indirect", "least_direct_gap_eV": 2.42, "band_gap_with_spin_orbit_eV": 2.06, "sizes_of_the_largest_moments_within_atomic_spheres_μB": {"Cu": 0.69, "O": 0.14}}, "structure": {"cell": {"a": 5.498, "b": 6.1, "c": 8.956}, "sites": [["Tl", "4e", 0, 0.25, 0.6059], ["Cu", "4a", 0, 0, 0], ["Cu", "4c", 0.25, 0.25, 0.25], ["O", "8h", 0, 0.0349, 0.2018]], "relaxed_in": "r²SCAN", "starting_structure": "a measured one from the Crystallography Open Database"}, "ground_state": {"method": "r²SCAN", "program": "dft", "energy_above_hull_meV_per_atom": 0, "band_gap_eV": 0.9, "band_gap_with_spin_orbit_eV": 0.87, "magnetic_order": "antiferromagnetic"}, "notes_on_the_results": {"notes": ["The gap with spin–orbit coupling is HSE06's, less the 0.04 eV that the coupling takes from the gap in r²SCAN on this structure.", "The remaining notes are on the crystal's structure and ground state.", "A non-collinear magnetic order, of which none was calculated, is likely to be lower."]}, "run_times": {"this_property": ["HSE06 single point with band energies (20 atoms, 30 k-points, bands at 7 k-points, spin-polarised): 1.8 min on 16 vCPUs (AMD EPYC)."]}}